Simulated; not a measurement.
{"formula": "NbVS2", "space_group": "Pnma", "property": "plasma frequency and Fermi velocity", "method": {"name": "r²SCAN", "program": "The DFT code and BoltzTraP2 26.3.1", "known_error": "In our tests on 28 metals, its plasma frequencies missed the measured ones by 13% in the median and were mostly too high, most of all in the magnets Fe and FeSn, at 1.7 and 2.6 times the measured."}, "notes": ["BoltzTraP2 interpolated the bands from 972 irreducible k-points. The sums over the Fermi surface are at 300 K, without spin–orbit coupling. The plasma frequency is Drude's, unscreened. All electrons are taken to have one mean free path λ, which isn't calculated. Correlations that make electrons heavier are left out.", "These are the figures of the magnetic order that is given, and can change much with that order.", "The remaining notes are on the crystal's structure and ground state.", "Without a U, r²SCAN can turn an insulating sulfide or selenide with moments into a metal, as r²SCAN did GaV₄S₈ in our tests, though most such metals had no gap in HSE06 either.", "r²SCAN can give a metal moments that are too large, or that the real one lacks, and can choose the wrong order."], "caution": "Some of these results are doubtful; see the notes after them.", "structure": {"cell": {"a": 5.674, "b": 3.249, "c": 13.756}, "sites": [["Nb", "4c", 0.0959, 0.25, 0.1905], ["V", "4c", 0.0664, 0.25, 0.4119], ["S", "4c", 0.2445, 0.25, 0.5653], ["S", "4c", 0.2408, 0.25, 0.8136]], "relaxed_in": "r²SCAN", "starting_structure": "a calculated one from the Alexandria database"}, "values": {"plasma_frequency_eV": 1.17, "rms_fermi_velocity_1e5_m_per_s": 2.2, "resistivity_times_mean_free_path_1e-16_ohm_m2": 86.4, "lowest_plasma_frequency_eV": 0.5, "highest_plasma_frequency_eV": 1.54, "resistivity_times_mean_free_path_along_best_axis_1e-16_ohm_m2": 60.8, "resistivity_times_mean_free_path_along_worst_axis_1e-16_ohm_m2": 324}, "ground_state": {"method": "r²SCAN", "program": "dft", "energy_above_hull_meV_per_atom": 153, "magnetic_order": "antiferromagnetic"}, "notes_on_the_results": {"notes": ["The plasma frequency is 1.54 eV along b, 1.22 along a and 0.50 along c, with a root mean square of 1.17. On their own k-mesh, these sums have 0.17 states per eV and atom at the Fermi level.", "The resistivity times λ is 60.8 × 10⁻¹⁶ Ω m² along b, 65.8 along a and 324 along c, with a harmonic mean of 86.4.", "In this method it has few carriers, whose number rests on a slight overlap of the bands, so these figures are only rough."]}, "run_times": {"this_property": ["r²SCAN single point with band energies, 8 runs (16 atoms, 360 k-points, spin-polarised): from 37 s (bands at 64 k-points) to 1.9 min (bands at 320 k-points) on 16 vCPUs (AMD EPYC), summing to 11 min.", "BoltzTraP2, band interpolation and Boltzmann transport, 4 runs (16 atoms, 16 bands): from 3 s (64 irreducible k-points) to 11 s (972 irreducible k-points) on 4 vCPUs (AMD EPYC), summing to 25 s.", "Together these used 2.9 vCPU-hours."]}}